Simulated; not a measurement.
{"series": "Films of RuGa (space group Pm-3m) with diffuse faces", "what_changes": "the face and the current's direction", "about": "These values are gathered from the members' own records, and the series may have further members that aren't given here. A pair of members is compared in the methods that have both. The methods disagree on it if two put it in opposite orders, each by more than any stated margin, and it's otherwise too close to tell if one is within that margin. Signs are counted likewise. A percentage is null where the mean size is within the margin. Agreement between methods doesn't show that they're right.", "quantities": [{"quantity": "the resistivity at 10 nm and 295 K, in µΩ cm", "methods_and_checks": ["Plane-wave PAW DFT, on perfect crystals, each at its functional's own 0 K lattice. Each film or square line is a flawless single crystal at 295 K, with the bulk's bands, and with walls that are assumed to scatter every electron diffusely. Grain boundaries, liners, surface states and confinement are left out, so the narrowest widths only show that model's limit. It's solved in the relaxation-time approximation, in which each state takes the transport time of the nearest patch of the Fermi surface in the bulk's full Boltzmann solution for scattering by phonons. A mean is over 192 evenly spread orientations, as for long grains in series. This model passed its lab check on elemental metals' films. With diffuse faces the main method differed from 16 measured rises in resistivity of thin single-crystal films, of 6 elemental metals and nearly all from one laboratory, by 39% on average (12 too low), where our limit for passing is 50%, and gave about half of the one magnet's. It differed from 12 less certain values by a factor of 1.5 on average. An earlier study of this model missed a stricter limit on more films. Lines are unchecked. No compound has a firm check. The indices count a conventional cell whose a, b and c are 3.00, 3.00 and 3.00 Å."], "members": [{"member": "(001), with the current along [100]", "r²SCAN": 12.5, "PBEsol": 13.1, "RPBE": 15.6, "r²SCAN with spin–orbit coupling": 13.0}, {"member": "(001), with the current at right angles to [100]", "r²SCAN": 12.5, "PBEsol": 13.1, "RPBE": 15.6, "r²SCAN with spin–orbit coupling": 13.0}, {"member": "(110), with the current along [001]", "r²SCAN": 12.6, "PBEsol": 13.2, "RPBE": 15.6, "r²SCAN with spin–orbit coupling": 13.0}, {"member": "(110), with the current at right angles to [001]", "r²SCAN": 13.7, "PBEsol": 14.1, "RPBE": 16.6, "r²SCAN with spin–orbit coupling": 14.0}, {"member": "(111), with the current along [10-1]", "r²SCAN": 13.4, "PBEsol": 13.8, "RPBE": 16.4, "r²SCAN with spin–orbit coupling": 13.8}, {"member": "(111), with the current at right angles to [10-1]", "r²SCAN": 13.4, "PBEsol": 13.8, "RPBE": 16.4, "r²SCAN with spin–orbit coupling": 13.8}], "agreement": {"margin": 0.1, "all methods": {"on_each_member's_sign": {"agree": 6, "disagree": 0}, "on_each_pair's_order": {"agree": 11, "disagree": 0, "too_close_to_tell": 4}}, "PBEsol against r²SCAN": {"on_each_member's_sign": {"agree": 6, "disagree": 0}, "on_each_pair's_order": {"agree": 11, "disagree": 0, "too_close_to_tell": 4}, "mean_difference": 0.5, "mean_absolute_difference_as_percent_of_the_mean_size": 3.8, "mean_absolute_difference_in_changes_between_members_as_percent_of_their_mean_size": 18.9}, "RPBE against r²SCAN": {"on_each_member's_sign": {"agree": 6, "disagree": 0}, "on_each_pair's_order": {"agree": 11, "disagree": 0, "too_close_to_tell": 4}, "mean_difference": 3.02, "mean_absolute_difference_as_percent_of_the_mean_size": 23.2, "mean_absolute_difference_in_changes_between_members_as_percent_of_their_mean_size": 13.7}, "r²SCAN with spin–orbit coupling against r²SCAN": {"on_each_member's_sign": {"agree": 6, "disagree": 0}, "on_each_pair's_order": {"agree": 11, "disagree": 0, "too_close_to_tell": 4}, "mean_difference": 0.417, "mean_absolute_difference_as_percent_of_the_mean_size": 3.2, "mean_absolute_difference_in_changes_between_members_as_percent_of_their_mean_size": 13.7}}}]}